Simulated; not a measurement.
{"formula": "YScIn2Te4", "space_group": "P2/m", "property": "electric field gradients and quadrupole couplings", "method": {"name": "r²SCAN+rVV10", "program": "dft", "known_error": "In our tests on 74 crystals, 83 quadrupole couplings of various elements lay typically 10% from the measured ones, and within 25% four times in five, though small ones can be far off."}, "notes": ["The gradients are for atoms at rest. Vzz is the tensor's principal value of largest size. A coupling is the size of eQVzz/h, for the isotope's tabulated quadrupole moment Q (Stone, IAEA, INDC(NDS)-0833, 2021). A site's number counts its element's sites in the structure's order.", "Spin–orbit coupling is left out, which can move the gradients at and beside In and Te. In our tests it moved some heavy elements' by next to nothing, and Bi's in Bi₂Se₃ by over half."], "caution": "Some of these results are doubtful; see the notes after them.", "values": {"sites": {"Y": {"Vzz_1e21_V_per_m2": -0.68, "asymmetry": 0.37}, "Sc": {"Vzz_1e21_V_per_m2": -0.6, "asymmetry": 0.28, "isotope": "45Sc", "quadrupole_coupling_size_MHz": 3.17, "highest_NQR_line_MHz": 0.674}, "In1": {"Vzz_1e21_V_per_m2": -0.98, "asymmetry": 0.46, "Vzz_axis": "at 56° to its shortest bond (to Te)", "isotope": "115In", "quadrupole_coupling_size_MHz": 18.3, "highest_NQR_line_MHz": 3.0}, "In2": {"Vzz_1e21_V_per_m2": -1.44, "asymmetry": 0.28, "Vzz_axis": "at 40° to its shortest bond (to Te)", "isotope": "115In", "quadrupole_coupling_size_MHz": 26.9, "highest_NQR_line_MHz": 4.46}, "Te1": {"Vzz_1e21_V_per_m2": 5.41, "asymmetry": 0.81}, "Te2": {"Vzz_1e21_V_per_m2": 6.35, "asymmetry": 0.59}}}, "structure": {"cell": {"a": 7.435, "b": 4.287, "c": 8.314, "beta": 107.25}, "sites": [["Y", "1a", 0, 0, 0], ["Sc", "1e", 0.5, 0.5, 0], ["In", "1f", 0, 0.5, 0.5], ["In", "1g", 0.5, 0, 0.5], ["Te", "2m", 0.2725, 0, 0.786], ["Te", "2n", 0.2504, 0.5, 0.2202]], "relaxed_in": "r²SCAN+rVV10", "starting_structure": "a calculated one from the Alexandria database"}, "ground_state": {"method": "r²SCAN+rVV10", "program": "dft", "energy_above_hull_meV_per_atom": 27, "magnetic_order": "none"}, "notes_on_the_results": {"notes": ["By Löwdin's projections, In1's p orbital along the axis of Vzz holds 0.39 electrons, and the two across it 0.35 each on average; In2's p orbital along the axis of Vzz holds 0.42 electrons, and the two across it 0.37 each on average. These counts move charge from anions to cations, so they compare only between sites with like neighbours, and to about 0.03 electron. In our tests an imbalance of under 0.2 electron followed the gradient poorly.", "At Y, Sc, Te1 and Te2, a coarser mesh of k-points may change the gradient by up to a quarter, or by 0.04 × 10²¹ V/m² where it is small.", "Where the asymmetry is near 1, Vzz's sign and axis say little.", "The remaining notes are on the crystal's structure and ground state.", "The ground state's bands, in r²SCAN+rVV10, touch or overlap only slightly, and that functional can close a real gap."]}, "run_times": {"this_property": ["r²SCAN+rVV10 single point with electric field gradients, 2 runs (8 atoms): 19 s (756 k-points) and 32 s (1,584 k-points) on 16 vCPUs (AMD EPYC).", "r²SCAN+rVV10 single point (8 atoms, 336 k-points): 18 s on 16 vCPUs (AMD EPYC).", "Together these used 18 vCPU-minutes."]}}